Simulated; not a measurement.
{"formula": "AgNiF6", "space_group": "R-3", "property": "orbital make-up of the electronic states", "method": {"name": "r²SCAN+U (U = 2.4 eV on Ni), with Löwdin's projections of the states", "program": "our DFT code", "known_error": "In our tests on eleven compounds of Cr to Ni, VASP's U, which acts on other orbitals than our DFT code's, gave the d states 1 to 9 points more of the valence edge, in one made the lowest empty state another band's, and moved the d states' centre up by up to 0.4 eV and the anion's p down by up to 0.6 in the five where those were compared, while another choice of orbitals often changes a share by 10 to 60% of itself."}, "notes": ["Our DFT code projects the states on free atoms' orbitals, made orthogonal by Löwdin's method, and our own script averages over energy, so counts and shares are approximate.", "A shell's centre is the mean energy of the middle 80% of its filled states, over all its element's atoms, and its marks are the means around their 10% and 90% points. Its count includes its share of the bonds, so a formally empty shell has one too.", "What a shell has below the lowest energy that is counted, as in the 2s bands of N, O and F, is left out, so its count can be short.", "Energies are from the valence-band top, and states are counted down to −12 eV. A shell may have gaps between its marks, so its centre is a mean and needn't be a level. Weight in a distant band can pull a mark far out, and the centre too.", "The U lowers the filled states of the shell that it acts on and raises the empty ones, so these figures depend on its size.", "The shares of the highest filled and the lowest empty state are means over any states that are degenerate with them. Those within 0.3 eV can differ, since a flatter band nearby can outweigh that state.", "The rest of the states lies in shells that aren't named, such as most elements' outer s, or in no orbital, as between the atoms. Most metals' empty p shells aren't projected on, so their neighbours' counts and shares take in part of that weight.", "The remaining notes are on the crystal's structure and ground state.", "r²SCAN+U can choose the wrong magnetic order, or give one to a crystal that really has none."], "caution": "The crystal's structure or ground state is in some doubt; see the notes after the results.", "structure": {"cell": {"a": 4.978, "c": 13.707}, "sites": [["Ag", "3a", 0, 0, 0], ["Ni", "3b", 0, 0, 0.5], ["F", "18f", 0.0247, 0.3693, 0.2453]], "relaxed_in": "r²SCAN+U (U = 2.4 eV on Ni)", "starting_structure": "a calculated one from the Alexandria database"}, "values": {"filled_shells": {"Ag 4d": {"electrons_per_atom": 8.9, "centre_eV": -3.56, "lower_mark_eV": -6.0, "upper_mark_eV": -1.0}, "Ni 3d": {"electrons_per_atom": 7.9, "centre_eV": -3.41, "lower_mark_eV": -6.0, "upper_mark_eV": -0.7}, "F 2p": {"electrons_per_atom": 5.6, "centre_eV": -3.05, "lower_mark_eV": -5.7, "upper_mark_eV": -1.1}}, "shares_within_0.3_eV_of_the_valence_band_top_percent": {"F 2p": 52, "Ni 3d": 30, "Ag 4d": 15, "the rest": 2}, "shares_within_0.3_eV_of_the_conduction_band_bottom_percent": {"F 2p": 46, "Ag 4d": 32, "Ni 3d": 19, "the rest": 3}, "shares_of_the_highest_filled_state_percent": {"F 2p": 55, "Ni 3d": 36, "Ag 4d": 6, "the rest": 3}, "shares_of_the_lowest_empty_state_percent": {"F 2p": 47, "Ni 3d": 47, "Ag 4d": 2, "the rest": 4}, "other_spins_edge_below_the_valence_band_top_eV": 0.24, "other_spins_edge_above_the_conduction_band_bottom_eV": 0.0, "top_and_bottom_have_opposite_spins": true}, "ground_state": {"method": "r²SCAN+U", "program": "our DFT code", "energy_above_hull_meV_per_atom": 26, "magnetic_order": "ferrimagnetic", "kind_of_order_is_decided_in_this_method": false}, "notes_on_the_results": {"notes": ["The remaining notes are on the crystal's structure and ground state.", "The magnetic order is undecided, since the states that were compared may fill their orbitals differently.", "In its magnetic order, a distortion shifts atoms by up to 0.06 Å, which is averaged out in the structure that is given.", "The electrons with a U may settle in several states, and this is the lowest that a search found in this cell.", "The crystal has moments on Ag, which has no U, and in our tests on such compounds the gap in r²SCAN+U was typically a third of HSE06's."]}, "run_times": {"this_property": ["Our DFT code, r²SCAN+U single point with density of states (32 atoms, 96 k-points, 462-point k-mesh for the density of states, spin-polarised): 4.7 min on 16 vCPUs (AMD EPYC)."]}}